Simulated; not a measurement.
{"formula": "Rb2Sn2SeS2", "space_group": "C2/m", "property": "electric field gradients and quadrupole couplings", "method": {"name": "r²SCAN+rVV10", "program": "dft", "known_error": "In our tests on 74 crystals, 83 quadrupole couplings of various elements lay typically 10% from the measured ones, and within 25% four times in five, though small ones can be far off."}, "notes": ["The gradients are for atoms at rest. Vzz is the tensor's principal value of largest size. A coupling is the size of eQVzz/h, for the isotope's tabulated quadrupole moment Q (Stone, IAEA, INDC(NDS)-0833, 2021).", "Spin–orbit coupling is left out, which can move the gradients at and beside Sn. In our tests it moved some heavy elements' by next to nothing, and Bi's in Bi₂Se₃ by over half."], "caution": "Some of these results are doubtful; see the notes after them.", "values": {"sites": {"Rb": {"Vzz_1e21_V_per_m2": -3.63, "asymmetry": 0.54, "Vzz_axis": "at 73° to its shortest bond (to S)", "isotope": "87Rb", "quadrupole_coupling_size_MHz": 11.7, "highest_NQR_line_MHz": 6.13}, "Sn": {"Vzz_1e21_V_per_m2": -7.71, "asymmetry": 0.43}, "Se": {"Vzz_1e21_V_per_m2": 37.4, "asymmetry": 0.26}, "S": {"Vzz_1e21_V_per_m2": -7.09, "asymmetry": 0.91, "isotope": "33S", "quadrupole_coupling_size_MHz": 11.9, "highest_NQR_line_MHz": 6.72}}}, "structure": {"cell": {"a": 13.195, "b": 3.974, "c": 9.621, "beta": 121.62}, "sites": [["Rb", "4i", 0.4413, 0, 0.6679], ["Sn", "4i", 0.2351, 0, 0.127], ["Se", "2a", 0, 0, 0], ["S", "4i", 0.189, 0, 0.6648]], "relaxed_in": "r²SCAN+rVV10", "starting_structure": "a calculated one from the Alexandria database"}, "ground_state": {"method": "r²SCAN+rVV10", "program": "dft", "energy_above_hull_meV_per_atom": 52, "magnetic_order": "none"}, "notes_on_the_results": {"notes": ["Where the asymmetry is near 1, Vzz's sign and axis say little.", "The remaining notes are on the crystal's structure and ground state.", "At its size, the gap in r²SCAN+rVV10 is typically 20 to 40% too narrow, by our tests, and can be under half the real one."]}, "run_times": {"this_property": ["r²SCAN+rVV10 single point with electric field gradients (7 atoms, 200 k-points): 36 s on 4 vCPUs (Intel Xeon)."]}}